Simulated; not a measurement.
{"fragment": "CF2C(O)O", "formula": "C2O2F2", "face": "Ir(100)", "about": "Part of a network of reactions for the thermal atomic layer deposition of Ir on itself. The slab was cut from the crystal at rev-vdW-DF2's lattice (a = 3.859 Å), and is 7.7 Å thick, with its lowest 60% of atoms held. In rev-vdW-DF2 its surface energy is 22% above that of the lowest face that was tried, (111). In rev-vdW-DF2's tests of this slab with Cl, CO and an adatom, a finer k-mesh than the energies' moved an energy of adsorption by up to 0.009 eV (0.5%), a wider cell (where the site was the same) by 0.02 eV (0.9%), and more held layers by 0.06 eV (3.3%), where the percentages are of those energies' mean size. This face is as it was cut. A real clean Ir(100) takes on a denser, nearly hexagonal top layer, which many adsorbates undo, and which wasn't calculated.", "method": "Plane-wave PAW DFT. rev-vdW-DF2 made the structures and vibrations, from starts that learned potentials proposed, and r²SCAN+rVV10, optB88-vdW and RPBE are single points on those structures. optB88-vdW is close kin to rev-vdW-DF2, so their agreement shows little, and RPBE has no dispersion, so it binds large fragments too weakly. A star marks what is adsorbed. Each fragment is alone in its cell on a clean face, where a film that grows is crowded and rough. Energies are electronic, with no zero-point energy unless they say so. The slab is Ir80, with its lowest 48 atoms held, in a cell of 1.19 nm² by 25 Å, with a dipole correction. Its k-mesh is 2×2 shifted for structures and 3×3 shifted for energies, which are extrapolated from a Gaussian smearing of 0.2 eV. Each energy had a search for lower electronic states. rev-vdW-DF2's also tested for a magnet, and the other methods have spin only where it found one. Free molecules and solids were relaxed in rev-vdW-DF2 too, in cells and meshes of their own, and each method has one cutoff for them and the slab. Atoms count as bonded within 1.22 times the sum of their covalent radii plus 0.1 Å, and hollows of different stacking aren't told apart. Wavenumbers are with the slab held still, so by the reduced mass the stretch of a bond to one of its atoms is too low, by up to about half where that atom is much the lighter.", "search": "The learned potential PET-MAD relaxed 112 starts, which were made by docking it at random sites. It then tried 96 changes to the lowest. Another learned potential relaxed 144 more starts. DFT relaxed 2 of the proposed structures.", "known_errors": ["Against 9 binding energies of H, O and small molecules on Ru, Rh and Ir, derived from measurements, the mean absolute error was 0.33 eV (29% of the mean size) in rev-vdW-DF2, 0.49 (43%) in r²SCAN+rVV10, 0.33 (29%) in optB88-vdW and 0.29 (25%) in RPBE. In rev-vdW-DF2, all of them were too strong. RPBE's error is mostly that of NH₃ and two alkanes, which it binds too weakly or not at all. In rev-vdW-DF2, 7 differences between them of over 0.2 eV (0.61 on average) were 25% off, and 100% had the right sign. So rev-vdW-DF2 missed our pass mark (0.2 eV and 25%, with differences under 50% off and 85% right in sign). Trends between faces are barely tested. No measured case had a halogen, a precursor or a large ligand, or was on Mo or a compound.", "A random 75 early fragments were searched again, about three times as hard and from another seed. In rev-vdW-DF2 that found a state over 0.1 eV lower (3% of a mean formation energy) in 6 of them, by at most 0.8 eV. The larger ones among them had had about 50 to 65 starts on PET-MAD, where later ones have 112."], "first_starts_that_became_something_else_on_PET-MAD": {"cyclo[C(O)CF2O]*": 3, "CF2CO* + O*": 1, "CFC(O)O* + F*": 1, "CO2* + CF* + F*": 1}, "formation_energy_eV": {"reaction": "2 H2O(g) + 2 CH4(g) + 2 HF(g) → CF2C(O)O* + 7 H2(g)", "rev-vdW-DF2": 3.62, "r²SCAN+rVV10": 3.69, "optB88-vdW": 3.47, "RPBE": 5.35, "range": "1.88 eV, 47% of their mean size (0.22 eV without RPBE)", "signs": "agree"}, "in_rev-vdW-DF2": {"bonded": "O to 1 Ir; O to 2 Ir; C to 1 Ir", "bonds_to_the_slab_Å": {"O1–Ir(s)": [2.11], "O3–Ir(s)": [2.22, 2.23], "C4–Ir(s)": [2.09]}, "own_bonds_Å": {"O1–C2": 1.27, "C2–O3": 1.32, "C2–C4": 1.51, "C4–F5": 1.36, "C4–F6": 1.36}, "bader_charge_e": -0.82, "bader_charges_e": {"O1": -1.05, "C2": 1.42, "O3": -1.02, "C4": 1.08, "F5": -0.62, "F6": -0.62}, "work_function_eV": {"clean": 5.81, "with_it": 5.93}, "d_band_centre_of_the_bonded_atoms_when_clean_eV": -2.02, "largest_move_of_a_slab_atom_Å": 0.11, "wavenumbers_cm-1": "73 111 146 214 220 251 283 330 395 514 528 598 679 802 1042 1063 1185 1372", "poses_and_their_eV_above_it_on_the_structures_mesh": [["O to 1 Ir; O to 2 Ir; C to 1 Ir", 0.0], ["O to 2 Ir; C to 1 Ir", 0.95]], "structure_Å": "O1 0.00 0.00 2.12; C2 -0.63 1.10 2.00; O3 -1.92 1.15 1.68; C4 0.11 2.41 2.14; F5 1.24 2.29 2.88; F6 -0.64 3.39 2.72; Ir(s) 0.45 -0.27 0.07; Ir(s) -2.40 -0.28 0.05; Ir(s) -2.38 2.58 0.04; Ir(s) 0.42 2.59 0.09"}, "run_times": ["a search for a fragment's poses with the learned potential PET-MAD (86 atoms): 873 s on 16 vCPUs (AMD EPYC).", "relaxations with a learned potential, and not DFT (86 atoms): 31 s on one shared H100.", "rev-vdW-DF2 relaxation of a slab, 3 runs (80 to 86 atoms): 58 to 309 s each on 16 vCPUs (AMD EPYC, Intel Xeon).", "rev-vdW-DF2 single point on a slab, with a search for lower electronic states, 3 runs (80 to 86 atoms): 29 to 1,565 s each on 16 vCPUs (AMD EPYC, Intel Xeon).", "r²SCAN+rVV10 single point on a slab, with a search for lower electronic states, 2 runs (80 to 86 atoms): 193 to 290 s each on 16 vCPUs (AMD EPYC).", "optB88-vdW single point on a slab, with a search for lower electronic states, 2 runs (80 to 86 atoms): 49 to 183 s each on 16 vCPUs (AMD EPYC, Intel Xeon).", "RPBE single point on a slab, with a search for lower electronic states, 2 runs (80 to 86 atoms): 56 to 85 s each on 16 vCPUs (AMD EPYC).", "rev-vdW-DF2 force constants of an adsorbate by finite differences in the DFT code (86 atoms): 503 s on 16 vCPUs (AMD EPYC)."]}